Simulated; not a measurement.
{"formula": "Y5Cu4In", "space_group": "P4/mmm", "property": "orbital make-up of the electronic states", "method": {"name": "r²SCAN, with Löwdin's projections of the states", "program": "our DFT code", "known_error": "In our tests on 61 crystals, our DFT code and VASP agreed within 0.05 eV on a centre and 1 point on a share nine times in ten, but another choice of orbitals often changes a share by 10 to 60% of itself, and typically moves a centre by 0.1 eV, or by 0.3 for an early metal's d and 0.7 for a metal's p."}, "notes": ["Our DFT code projects the states on free atoms' orbitals, made orthogonal by Löwdin's method, and our own script averages over energy, so counts and shares are approximate.", "A shell's centre is the mean energy of the middle 80% of its filled states, over all its element's atoms, and its marks are the means around their 10% and 90% points. Its count includes its share of the bonds, so a formally empty shell has one too.", "Energies are from the Fermi level, and states are counted down to −12 eV, or −17 for Y 4d, In 5s and In 5p. A shell may have gaps between its marks, so its centre is a mean and needn't be a level. Weight in a distant band can pull a mark far out, and the centre too.", "Densities of states are of both spins, and are converged to about 5%, except beside narrow peaks and in dips. Those at the Fermi level are averaged over about 0.1 eV, so beside a steep edge they take in its tail.", "The rest of the states lies in shells that aren't named, such as most elements' outer s, or in no orbital, as between the atoms. Most metals' empty p shells aren't projected on, so their neighbours' counts and shares take in part of that weight.", "The d shell of Y is wide enough to take in part of the neighbours' states, so its weight in the filled states and at the Fermi level can be too high.", "These states are calculated without spin–orbit coupling, which would split In 5p."], "structure": {"cell": {"a": 3.484, "c": 18.064}, "sites": [["Y", "1a", 0, 0, 0], ["Y", "2g", 0, 0, 0.191], ["Y", "2g", 0, 0, 0.3811], ["Cu", "2h", 0.5, 0.5, 0.0953], ["Cu", "2h", 0.5, 0.5, 0.2868], ["In", "1d", 0.5, 0.5, 0.5]], "relaxed_in": "r²SCAN", "starting_structure": "a calculated one from the Alexandria database"}, "values": {"filled_shells": {"Y 4d": {"electrons_per_atom": 2.2, "centre_eV": -1.97, "lower_mark_eV": -4.2, "upper_mark_eV": -0.3}, "Cu 3d": {"electrons_per_atom": 9.7, "centre_eV": -3.15, "lower_mark_eV": -3.5, "upper_mark_eV": -2.7}, "In 5s": {"electrons_per_atom": 1.1, "centre_eV": -5.78, "lower_mark_eV": -7.5, "upper_mark_eV": -3.1}, "In 5p": {"electrons_per_atom": 2.3, "centre_eV": -2.12, "lower_mark_eV": -5.3, "upper_mark_eV": -0.6}}, "states_at_the_fermi_level_per_eV_per_atom": 0.64, "mean_states_per_eV_per_atom_in_ranges_from_the_fermi_level": {"−1.5 to 0 eV": 0.6, "−0.3 to 0 eV": 0.64, "0 to 0.3 eV": 0.64, "0 to 1.5 eV": 0.72}, "shares_at_the_fermi_level_percent": {"Y 4d": 65, "Cu 3d": 7, "In 5p": 6, "the rest": 22}, "states_at_the_fermi_level_per_eV_per_atom_of_its_element": {"Y 4d": 0.83, "Cu 3d": 0.11, "In 5s": 0.021, "In 5p": 0.37}}, "ground_state": {"method": "r²SCAN", "program": "our DFT code", "energy_above_hull_meV_per_atom": 35, "magnetic_order": "none"}, "notes_on_the_results": {"notes": ["Within 1.5 eV of the Fermi level the density of states, per eV and atom and averaged over about 0.1 eV, is highest (1.32) at +0.65 eV. It stays above half of that from +0.18 to +0.88 eV. Within 1.5 eV of the Fermi level it is lowest (0.36) at +1.15 eV."]}, "run_times": {"this_property": ["Our DFT code, r²SCAN single point with density of states (10 atoms, 300 k-points, 1,444-point k-mesh for the density of states): 22 s on 16 vCPUs (AMD EPYC)."]}}